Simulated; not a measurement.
{"formula": "VGa", "space_group": "P2_1/m", "property": "magnetic ordering temperature, exchange couplings and magnons", "method": {"name": "r²SCAN linear response, with a classical Monte Carlo", "program": "The DFT code and UppASD 6.0.2"}, "notes": ["The spins are turned slightly, with all the electrons free to relax, and the energy is mapped on E = −Σ J e·e over pairs of unit vectors, so a positive J favours parallel spins.", "The Curie–Weiss temperature is much rougher than an ordering temperature, and can have the wrong sign where couplings compete.", "A coupling's neighbours are the number of such pairs that an atom of its first site has, on average.", "The remaining notes are on the crystal's structure and ground state.", "r²SCAN can give a metal moments that are too large, or that the real one lacks, and can choose the wrong order.", "r²SCAN's large moments on V made several metals' volumes over 5% too large in our tests."], "caution": "Some of these results are doubtful; see the notes after them.", "structure": {"cell": {"a": 2.731, "b": 4.441, "c": 4.759, "beta": 93.86}, "sites": [["V", "2e", 0.0808, 0.25, 0.3492], ["Ga", "2e", 0.5067, 0.25, 0.8374]], "relaxed_in": "r²SCAN", "starting_structure": "a calculated one from the Alexandria database"}, "values": {"neel_temperature_K": 1900, "mean_field_temperature_K": 2560, "curie_weiss_temperature_K": -1870, "model_keeps_the_order": true, "magnon_bandwidth_meV": 766, "fastest_magnon_speed_km_per_s": 220, "slowest_magnon_speed_km_per_s": 170, "mean_spins_with_what_they_induce_μB": {"V": 1.84}, "chief_couplings": [{"pair": "V–V", "distance_Å": 2.7, "neighbours": 2, "spins": "opposed", "J_meV": -149.5}, {"pair": "V–V", "distance_Å": 2.73, "neighbours": 2, "spins": "opposed", "J_meV": -101.3}, {"pair": "V–V", "distance_Å": 3.43, "neighbours": 2, "spins": "parallel", "J_meV": -11.7}, {"pair": "V–V", "distance_Å": 4.0, "neighbours": 2, "spins": "opposed", "J_meV": -2.2}, {"pair": "V–V", "distance_Å": 4.72, "neighbours": 2, "spins": "parallel", "J_meV": 24.4}, {"pair": "V–V", "distance_Å": 4.96, "neighbours": 2, "spins": "parallel", "J_meV": 12.2}, {"pair": "V–V", "distance_Å": 5.21, "neighbours": 4, "spins": "opposed", "J_meV": -8.0}, {"pair": "V–V", "distance_Å": 5.32, "neighbours": 2, "spins": "opposed", "J_meV": -15.4}]}, "ground_state": {"method": "r²SCAN", "program": "dft", "energy_above_hull_meV_per_atom": 0, "magnetic_order": "antiferromagnetic"}, "notes_on_the_results": {"notes": ["The state that began with all its spins parallel has lost its moments, and lies 120 meV per spin above this order in r²SCAN, which is far less than parallel spins do in the model. So its spins don't follow the model, and none of these values can be relied on.", "In this calculation it is a metal.", "All of one atom's couplings add up to: V +663 meV. In such a sum each counts as positive where it favours this order. The model fades them out between 12 and 24 Å, and each sum is of the faded ones, though the chief couplings are given whole. In the model, parallel spins lie 573 meV per spin above this order, with the structure held.", "In the model this order is stable against every small turn, so no spiral, canting or other order lies lower.", "The magnons are from linear spin-wave theory without anisotropy. The higher magnons would be broadened by the electrons' spin flips.", "The response is on a k-mesh of 784 points, with a smearing of 0.1 eV.", "A metal's distant couplings converge slowly. In our test on 142 metals of up to 16 atoms, by the force theorem, a k-mesh 1.5 times as fine, with the couplings faded out by 36 Å, changed the mean-field temperature by a median 1%. It changed those stiffnesses and magnon speeds that we would give as values by a median 3%, and one in ten by over 14%, and it reversed the order's stability against small turns in 9 of the metals."]}, "run_times": {"this_property": ["r²SCAN single point (8 atoms, 126 k-points, spin-polarised, light settings): 11 s on 4 vCPUs (Intel Xeon).", "r²SCAN single point with exchange couplings (8 atoms, 784 k-points, spin-polarised): 17 min on 8 vCPUs (Intel Xeon).", "UppASD, classical Heisenberg Monte Carlo temperature scan with the model's ground state and spin waves (4 spins and 3,988 couplings per cell, supercells of some thousands of spins): 10 min on 4 vCPUs (AMD EPYC).", "Together these used 2.9 vCPU-hours."]}}